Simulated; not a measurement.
{"step": "Zn(N(CH3)2)* → Zn* + N(CH3)2*", "face": "W(110)", "about": "Part of a network of reactions for the thermal atomic layer deposition of W on itself. The slab was cut from the crystal at rev-vdW-DF2's lattice (a = 3.172 Å), and is 6.7 Å thick, with its lowest 50% of atoms held. In rev-vdW-DF2's tests of this slab with Cl, CO and an adatom, a finer k-mesh than the energies' moved an energy of adsorption by up to 0.04 eV (2.1%), a wider cell (where the site was the same) by 0.010 eV (0.5%), and more held layers by 0.02 eV (0.8%), where the percentages are of those energies' mean size.", "method": "Plane-wave PAW DFT in our DFT code. rev-vdW-DF2 made the structures and vibrations, from starts that learned potentials proposed, and r²SCAN+rVV10, optB88-vdW and RPBE are single points on those structures. optB88-vdW is close kin to rev-vdW-DF2, so their agreement shows little, and RPBE has no dispersion, so it binds large fragments too weakly. A star marks what is adsorbed. Each fragment is alone in its cell on a clean face, where a film that grows is crowded and rough. Energies are electronic, with no zero-point energy unless they say so. The slab is W64, with its lowest 32 atoms held, in a cell of 1.14 nm² by 25 Å, with a dipole correction. Its k-mesh is 3×3 for structures and 3×3 for energies, which are extrapolated from a Gaussian smearing of 0.2 eV. Each energy had a search for lower electronic states. rev-vdW-DF2's also tested for a magnet, and the other methods have spin only where it found one. Wavenumbers are with the slab held still, so by the reduced mass the stretch of a bond to one of its atoms is too low, by up to about half where that atom is much the lighter. Reactants and products are each at their lowest found, and apart, from runs that aren't among those timed here. Atoms count as bonded within 1.22 times the sum of their covalent radii plus 0.1 Å, and hollows of different stacking aren't told apart.", "search": "The learned potential PET-MAD began 18 scans and 40 guesses with the bonds half made, and refined the lowest, which it also tried at 24 other places. Another learned potential climbed from 32 copies of the lowest tops. DFT tried 2 of the lowest paths, and a lower one may exist. Moves between sites and conformers are taken to be faster than the step. One calculator jumped between all these structures, which is the likely cause of any warning on its trajectory's energy.", "known_errors": ["Against 15 barriers of small molecules on Ru, Rh, Ir and NiAl, derived from measurements (three are those of functionals that match molecular beams, one of them RPBE), the mean absolute error was 0.41 eV (46% of the mean size) in rev-vdW-DF2, 0.50 (55%) in r²SCAN+rVV10, 0.35 (39%) in optB88-vdW and 0.16 (18%) in RPBE. On average rev-vdW-DF2 put the 7 from the gas 0.56 eV (77%) too low, the 5 splittings on the surface 0.29 eV (31%) too low and the 3 recombinations 0.28 eV (22%) too high. In rev-vdW-DF2, 29 differences between them of over 0.2 eV (0.87 on average) were 58% off, and 86% had the right sign. So rev-vdW-DF2 missed our pass mark (0.2 eV and 25%, with differences under 50% off and 85% right in sign). RPBE met it. Trends between faces are barely tested. No measured case had a halogen, a precursor or a large ligand, or was on Mo or a silicide.", "In all 26 whole reactions that were checked against tabulated enthalpies (of metal halides, carbonyls and RuO₄), all four methods put the way from the gaseous precursor to the film too far uphill, by a mean 1.6 to 1.9 eV a molecule (47% to 57% of the mean size). Their spread doesn't show this error, and how it's shared among the steps is unknown.", "A random 162 steps were searched again on PET-MAD alone, about three times as hard and from another seed. In rev-vdW-DF2 its top was over 0.1 eV lower (about 14% of a typical barrier) in 24, and that much higher in 11. Only 10 of the lower ones were converged saddles that lead to the products, and those were at most 0.5 eV lower.", "As a test of the program alone, VASP made r²SCAN+rVV10 single points on the same structures for 1099 steps of smaller fragments without spin. Its barriers differed from our DFT code's by a mean 0.004 eV (0.6% of their mean size), and by at most 0.03."], "outcome": "The top is a saddle that was converged on DFT's forces, with a negative curvature along its mode. DFT relaxations from its two sides gave the structures before and after it. Those could stop at 0.05 eV/Å, so either may be a shelf and no true minimum.", "top_above_the_reactants_eV": {"rev-vdW-DF2": 0.06, "r²SCAN+rVV10": 0.16, "optB88-vdW": 0.06, "RPBE": 0.05, "range": "0.11 eV, of values near zero (0.10 eV without RPBE)"}, "reaction_energy_eV": {"rev-vdW-DF2": -0.48, "r²SCAN+rVV10": -0.48, "optB88-vdW": -0.44, "RPBE": -0.38, "range": "0.10 eV, 22% of their mean size (0.04 eV without RPBE)", "signs": "agree"}, "rates": {"about": "By transition-state theory, at kT/h over the highest in free energy of the top and the two sides, with no tunnelling, diffusion or count of equivalent paths. Where two fragments meet, a constant is per site, and is to be multiplied by both coverages. The adsorbate's atoms vibrate harmonically on a rigid slab, with imaginary modes and those under 50 cm⁻¹ raised to that, which understates the entropy of what is loosely bound.", "°C": [200, 300, 400], "forward": {"rev-vdW-DF2_zero_point_change_to_the_top_eV": -0.03, "rev-vdW-DF2_prefactor_over_the_top_at_300_°C_per_s": "1.0e+13", "log10_rate_constant_per_s": {"rev-vdW-DF2": [12.6, 12.7, 12.8], "r²SCAN+rVV10": [11.6, 11.8, 12.0], "optB88-vdW": [12.6, 12.7, 12.8], "RPBE": [12.7, 12.8, 12.9], "range": [1.1, 1.0, 0.9], "range_without_RPBE": [1.0, 0.9, 0.8]}}, "backward": {"rev-vdW-DF2_zero_point_change_to_the_top_eV": 0.0, "rev-vdW-DF2_prefactor_over_the_top_at_300_°C_per_s": "7.6e+12", "log10_rate_constant_per_s": {"rev-vdW-DF2": [7.1, 8.1, 8.8], "r²SCAN+rVV10": [6.0, 7.2, 8.1], "optB88-vdW": [7.5, 8.5, 9.2], "RPBE": [8.3, 9.1, 9.7], "range": [2.3, 1.9, 1.6], "range_without_RPBE": [1.5, 1.3, 1.1]}}}, "in_rev-vdW-DF2": {"apart": {"Zn(N(CH3)2)*": "Zn to 4 W; N to 1 W", "Zn*": "Zn to 4 W", "N(CH3)2*": "N to 2 W"}, "along_the_path": {"before": {"eV_against_the_top_on_the_structures_mesh": -0.06, "parting_Zn1–N6_Å": 2.15, "bonded": "Zn to 4 W; N to 1 W"}, "top": {"eV_against_the_top_on_the_structures_mesh": 0.0, "parting_Zn1–N6_Å": 3.11, "bonded": "Zn to 3 W; N to 1 W"}, "after": {"eV_against_the_top_on_the_structures_mesh": -0.53, "parting_Zn1–N6_Å": 3.72, "bonded": "Zn to 4 W; N to 2 W"}}, "at_the_top": {"bonds_to_the_slab_Å": {"Zn1–W(s)": [2.66, 2.71, 2.73], "N6–W(s)": [2.02]}, "own_bonds_Å": {"C2–N6": 1.47, "N6–C7": 1.47}, "bader_charge_e": -0.42, "bader_charges_e": {"Zn1": 0.01, "C2": 0.3, "N6": -1.07, "C7": 0.31}, "work_function_eV": {"clean": 5.02, "with_it": 4.24}, "d_band_centre_of_the_bonded_atoms_when_clean_eV": 0.0, "largest_move_of_a_slab_atom_Å": 0.26, "wavenumbers_cm-1": "45i 61 75 85 98 150 154 194 263 292 342 516 920 991 1042 1097 1099 1186 1364 1387 1397 1409 1418 1429 2862 2866 2916 2929 2940 2970", "structure_Å": "Zn1 0.00 0.00 2.06; C2 3.47 -1.49 3.04; H3 4.08 -0.77 2.47; H4 3.07 -0.97 3.93; H5 4.12 -2.31 3.37; N6 2.37 -2.01 2.22; C7 1.56 -2.89 3.07; H8 2.17 -3.74 3.43; H9 0.69 -3.28 2.52; H10 1.19 -2.33 3.95; W(s) -0.61 -1.62 -0.02; W(s) -1.52 1.03 0.03; W(s) 1.29 1.06 -0.02; W(s) 2.13 -1.60 0.26"}}, "run_times": ["a search for a fragment's poses with the learned potential PET-MAD (74 atoms): 246 s on 16 vCPUs (AMD EPYC).", "a search for a step's saddles with the learned potential PET-MAD (74 atoms): 770 s on 16 vCPUs (Intel Xeon).", "rev-vdW-DF2 search for a saddle and its ends in our DFT code, with the learned potential PET-MAD choosing the steps (74 atoms): 2,066 s on 16 vCPUs (Intel Xeon).", "rev-vdW-DF2 relaxation of a slab in our DFT code (64 atoms): 78 s on 16 vCPUs (Intel Xeon).", "rev-vdW-DF2 single point on a slab in our DFT code, with a search for lower electronic states, 3 runs (64 to 74 atoms): 122 to 808 s each on 16 vCPUs (AMD EPYC, Intel Xeon).", "r²SCAN+rVV10 single point on a slab in our DFT code, with a search for lower electronic states, 2 runs (64 to 74 atoms): 151 to 457 s each on 16 vCPUs (AMD EPYC, Intel Xeon).", "optB88-vdW single point on a slab in our DFT code, with a search for lower electronic states, 2 runs (64 to 74 atoms): 45 to 121 s each on 16 vCPUs (AMD EPYC, Intel Xeon).", "RPBE single point on a slab in our DFT code, with a search for lower electronic states, 2 runs (64 to 74 atoms): 29 to 61 s each on 16 vCPUs (AMD EPYC).", "searches for saddles and their ends with a learned potential, and not DFT (74 atoms): 21 s on one shared H100.", "rev-vdW-DF2 force constants of an adsorbate by finite differences in our DFT code, 2 runs (74 atoms): 849 to 3,185 s each on 16 vCPUs (AMD EPYC, Intel Xeon)."]}